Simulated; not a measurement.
{"formula": "WMoS4", "space_group": "P-6m2", "property": "lattice thermal conductivity", "of": {"temperature_K": 600}, "method": {"name": "the phonons' Boltzmann equation with three-phonon, four-phonon and isotope scattering, and wave-like tunnelling between branches, on forces from r²SCAN+rVV10", "program": "The DFT code, phono3py 4.13 and FourPhonon 1.3, with our own scripts for the force constants", "known_error": "In our test of r²SCAN+rVV10 near 300 K on 14 crystals of layers or chains, and none of molecules, it was typically a factor of 1.4 from the measured value, and mostly too high."}, "notes": ["W and Mo are ordered here on sites with like surroundings, over which a real sample may mix them at random. The conductivity is the ordered model's. Scattering by disorder is left out, so the disordered alloy's may be several times lower, above all where it mixes unlike masses.", "The conductivity is a mean over directions, for the perfect lattice as it is at 0 K, whether or not that survives to this temperature.", "The force constants were fitted to the forces in 124 randomly displaced supercells, with Born charges found by perturbation theory with r²SCAN.", "Across weak bonds the value is the least sure: in three layered crystals, other random supercells moved it by 11 to 24%, and the ratio of the best direction to the worst by up to 37%.", "The strongest bonds set the cubic forces' share, which says little of a loosely held atom.", "The carriers' medians are weighted by the heat that each mode carries, and that of the free path needn't be the product of the other two. These medians follow whichever modes still carry the heat, so more scattering can raise them.", "The carriers' speed along a direction is only its part that way, and the figures that name no direction are of the mean.", "Branches are counted from the lowest at each wavevector.", "The phonons' mesh has 2,205 wavevectors, and a listed mode's share of the heat is that of all its equivalent wavevectors together. The modes nearest Γ also stand for the longer waves that the mesh misses, so their shares, and those of the lowest frequencies, depend on the mesh.", "The grains' walls are taken to scatter every phonon.", "Wavevectors q are in the reciprocal axes of the conventional cell.", "The values leave out spin–orbit coupling."], "caution": "The crystal's structure or ground state is in some doubt; see the notes after the results.", "values": {"conductivity_W_per_m_K": 46, "conductivity_by_axis_W_per_m_K": {"a": 69, "b": 69, "c": 0.84}, "isotopically_pure_conductivity_W_per_m_K": 51, "conductivity_in_100_nm_grains_W_per_m_K": 21, "lattice_thermal_diffusivity_mm2_per_s": 21, "isochoric_heat_capacity_MJ_per_m3_K": 2.19, "heat_carriers": {"median_free_path_nm": 120, "median_speed_km_per_s": 3.2, "median_lifetime_ps": 27, "percent_of_heat_capacity_that_carries_half_the_heat": 5.6}, "heat_carriers_along_the_best_direction": {"median_speed_km_per_s": 2.7, "median_lifetime_ps": 27, "percent_of_heat_capacity_that_carries_half_the_heat": 3.4}, "heat_carriers_along_the_worst_direction": {"median_speed_km_per_s": 1.5, "median_lifetime_ps": 36, "percent_of_heat_capacity_that_carries_half_the_heat": 0.09}, "frequency_below_which_heat_is_carried_cm-1": {"50%": 110, "90%": 156}, "percent_of_heat_by_frequency_cm-1": {"0 to 40": 7, "40 to 60": 9, "60 to 80": 10, "80 to 100": 14, "100 to 120": 20, "120 to 140": 21, "140 to 160": 10, "160 to 180": 5, "over 180": 4}, "percent_of_heat_by_branch": {"1": 18, "2": 16, "3": 18, "4": 11, "5": 24, "6": 12, "7 to 18": 2}, "modes_that_carry_the_most_heat": [{"branch": 5, "at": "q = (2/21, 1/21, 1/5)", "equivalent_wavevectors": 24, "frequency_cm-1": 85, "speed_km_per_s": 4.7, "lifetime_ps": 42, "percent_of_heat": 1.5}, {"branch": 5, "at": "q = (2/21, 1/21, 2/5)", "equivalent_wavevectors": 24, "frequency_cm-1": 86, "speed_km_per_s": 4.7, "lifetime_ps": 40, "percent_of_heat": 1.4}, {"branch": 4, "at": "q = (1/21, 0, 1/5)", "equivalent_wavevectors": 12, "frequency_cm-1": 36, "speed_km_per_s": 5.5, "lifetime_ps": 56, "percent_of_heat": 1.3}, {"branch": 5, "at": "q = (1/7, 1/21, 2/5)", "equivalent_wavevectors": 24, "frequency_cm-1": 110, "speed_km_per_s": 4.0, "lifetime_ps": 43, "percent_of_heat": 1.0}, {"branch": 5, "at": "q = (1/7, 1/21, 1/5)", "equivalent_wavevectors": 24, "frequency_cm-1": 110, "speed_km_per_s": 4.0, "lifetime_ps": 40, "percent_of_heat": 1.0}, {"branch": 3, "at": "q = (1/21, 0, 0)", "equivalent_wavevectors": 6, "frequency_cm-1": 35, "speed_km_per_s": 5.8, "lifetime_ps": 61, "percent_of_heat": 0.9}, {"branch": 5, "at": "q = (2/21, 1/21, 0)", "equivalent_wavevectors": 12, "frequency_cm-1": 85, "speed_km_per_s": 4.7, "lifetime_ps": 42, "percent_of_heat": 0.8}, {"branch": 6, "at": "q = (2/21, 1/21, 2/5)", "equivalent_wavevectors": 24, "frequency_cm-1": 103, "speed_km_per_s": 5.8, "lifetime_ps": 17, "percent_of_heat": 0.7}], "heat_capacity_weighted_anharmonic_linewidth_percent_of_frequency": 0.39, "cubic_forces_at_classical_thermal_displacements_percent_of_harmonic": 16, "four_phonon_percent_of_heat_carrying_phonons_scattering": 9, "tunnelling_percent_of_conductivity": 0}, "structure": {"cell": {"a": 3.171, "c": 12.464}, "sites": [["W", "1a", 0, 0, 0], ["Mo", "1d", "1/3", "2/3", 0.5], ["S", "2g", 0, 0, 0.3751], ["S", "2h", "1/3", "2/3", 0.1253]], "relaxed_in": "r²SCAN+rVV10", "starting_structure": "a calculated one from the Alexandria database"}, "ground_state": {"method": "r²SCAN+rVV10", "program": "dft", "energy_above_hull_meV_per_atom": 0, "magnetic_order": "none"}, "notes_on_the_results": {"notes": ["The conductivity would be 20% higher without four-phonon scattering, and 31% lower in the relaxation-time approximation. The rise without four-phonon scattering is more than those collisions' share suggests, partly since it rests on modes with little other scattering, which are sampled coarsely.", "A separate calculation of its harmonic spectrum, by frozen waves, found no imaginary mode at its own wavevectors.", "The remaining notes are on the crystal's structure and ground state.", "The crystal's relaxation began in space group P3m1 with 6 atoms in the primitive cell, and ended within 0.03 Å of the higher symmetry of space group P-6m2.", "At its size, the gap in r²SCAN+rVV10 is typically 20 to 40% too narrow, by our tests, and can be under half the real one."]}, "run_times": {"this_property": ["Drawing of randomly displaced supercells: 1 s on 4 vCPUs (AMD EPYC).", "r²SCAN+rVV10 single point, 78 runs: from 5 s (30 atoms, 12 k-points) to 16 s (30 atoms, 30 k-points) on 16 vCPUs (AMD EPYC), summing to 11 min.", "r²SCAN+rVV10 single point, 50 runs: from 8 s (18 atoms, 24 k-points) to 16 s (24 atoms, 18 k-points) on 4 vCPUs (AMD EPYC), summing to 10 min.", "r²SCAN DFPT permittivity and Born charges with their ground state (6 atoms, 225 k-points, 4,704-point non-uniform k-mesh for the field's response in a reduced basis): 8.3 min on 16 vCPUs (AMD EPYC).", "phono3py and FourPhonon, phonon Boltzmann transport with three-phonon scattering and randomly sampled four-phonon processes, after a fit of force constants to given forces (6 atoms, 2,205 three-phonon q-points): 5.0 min on 16 vCPUs (Intel Xeon).", "Together these used 7.2 vCPU-hours."]}}